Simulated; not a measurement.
{"conductor": "IrAl (CsCl type)", "fault": "Ir-rich antiphase boundary on (1 1 1), with the vector 1/2[1 -1 1]", "series": ["Planar faults in IrAl (CsCl type)", "The transition-metal-rich antiphase boundary on (1 1 1), with the vector 1/2[1 -1 1], in CsCl type conductors"], "method_of_the_energies": "Plane-wave PAW DFT in our DFT code, at 0 K, without vibrations or spin–orbit coupling. The periodic cell has 42 atoms, and two faults about 18 Å apart, which an inversion makes alike. r²SCAN relaxed its atoms (to 0.015 eV/Å, on a coarser mesh, and without the program's test for saddles) and its third vector. The energies are single points on a mesh of 776 k-points in the whole zone, in 2 layers along the normal, with a Gaussian smearing of 0.15 eV extrapolated to none, and with the search for lower electronic states on. Those in PBEsol and RPBE are on r²SCAN's structures, scaled evenly to each method's own bulk volume. The plane waves fade out smoothly around 570 eV in r²SCAN, 450 eV in PBEsol and 450 eV in RPBE. The fault's energy is the excess over the perfect crystal, on the same k-points in the plane, so that much of their error cancels. This fault is off the crystal's composition, so its energy depends on the chemical potential of Al. It's given at that of elemental Al, the highest possible, at which the compound needn't be stable. It falls by 1.03 J/m² for each eV by which that potential is lower.", "method_of_the_resistance": "Landauer transmission at zero bias between two semi-infinite perfect crystals, from plane-wave PAW DFT in our DFT code, in r²SCAN, PBEsol, LAK (the meta-GGA of Lebeda, Aschebrock and Kümmel) and PBEsol+SOC (with spin–orbit coupling), all on one structure. The junction's potential comes from a slab of 56 atoms, with about 15 Å or more of each crystal, k-points that span 38 Å or more, a Gaussian smearing of 0.1 eV and no search for lower electronic states. The program then solved that slab again with Fermi–Dirac occupations at 300 K, on k-points that it chose for an error of 2% in the resistance (1156 inequivalent ones in r²SCAN, where the table of runs counts the first run's). Each crystal's potential comes from a bulk run of its own. The plane waves fade out smoothly around 570 eV in r²SCAN, 330 eV in PBEsol, 570 eV in LAK and 330 eV in PBEsol+SOC. The conductance per area, G, is averaged over the electrons' energies at 300 K, with the atoms at rest, and is summed over 1,815 inequivalent k-points in r²SCAN, which the program refined. With G₁ and G₂ the perfect crystals' ballistic conductances, the specific resistance is 1/G − (1/G₁ + 1/G₂)/2, a formula that takes the arriving electrons' directions to be randomised. 1 fΩ m² is 10⁻¹⁵ Ω m². The junction is one fault of the periodic cell, cut midway to the next on each side, and not relaxed again.", "structure_found_by": "The crystal above a plane was moved by the vector, which has a part along the normal, so that atomic layers are missing or doubled there. The plane's place was chosen to leave it Ir-rich. r²SCAN relaxed that from a shaken start, in its smallest repeat. So it's the sharp fault, with no search for a wider or rebuilt one.", "tests": "For four faults in Cu, Ru and NiAl, a cell about 1.5 times as long, on finer meshes, changed the energy by under 1% and the resistance by under 3%. On 15 ordered grain boundaries in 11 conductors, 25 Å of each crystal in the slab changed the resistance by at most 0.5%. As a second code, SIESTA with TBtrans repeated 21 of our smaller general boundaries and faults in PBEsol, on the same structures and by the same formula. Of those, 9 had guests, and all were drawn at random. Our DFT code's whole resistance differed from SIESTA's by a median 0.9%, and by at most 19%.", "lab_check": "We found no usable measurement of the resistance of a boundary or fault in such a compound. On elemental metals' clean boundaries this method missed its lab check, as in earlier studies, since real polycrystals resisted up to several times as much. These energies haven't been compared with measurements.", "geometry": {"r²SCAN_lattice_constants_A": [2.994, 2.994, 2.994], "further_slide_as_it_relaxed_A": 0.0, "Al_atoms_beyond_the_formula's_per_nm2": -6.4}, "doubts": ["Some of these results are doubtful; see the notes after them."], "energy_at_the_chemical_potential_of_elemental_Al_J_m2": {"r²SCAN": 3.223, "PBEsol": 3.011, "RPBE": 2.777}, "resistance": {"r²SCAN": {"specific_resistance_fOhm_m2": 4.8, "conductance_per_fOhm_m2": 0.125, "perfect_crystal's_ballistic_conductance_per_fOhm_m2": 0.312, "percent_of_channels_reflected": 59.9, "program's_estimate_of_the_k_sum's_error_in_the_conductance_percent": 1.3}, "PBEsol": {"specific_resistance_fOhm_m2": 4.26, "conductance_per_fOhm_m2": 0.1367, "perfect_crystal's_ballistic_conductance_per_fOhm_m2": 0.327, "percent_of_channels_reflected": 58.2, "program's_estimate_of_the_k_sum's_error_in_the_conductance_percent": 1.1}, "LAK": {"specific_resistance_fOhm_m2": 6.26, "conductance_per_fOhm_m2": 0.1021, "perfect_crystal's_ballistic_conductance_per_fOhm_m2": 0.283, "percent_of_channels_reflected": 63.9, "program's_estimate_of_the_k_sum's_error_in_the_conductance_percent": 1.2}, "PBEsol+SOC": {"specific_resistance_fOhm_m2": 5.72, "conductance_per_fOhm_m2": 0.1115, "perfect_crystal's_ballistic_conductance_per_fOhm_m2": 0.308, "percent_of_channels_reflected": 63.8, "program's_estimate_of_the_k_sum's_error_in_the_conductance_percent": 1.5}}, "its_range_across_methods_as_percent_of_their_mean": 38.0, "resistivity_that_one_such_fault_across_a_line_every_10_nm_would_add_uOhm_cm": {"r²SCAN": 48.0, "PBEsol": 42.6, "LAK": 62.6, "PBEsol+SOC": 57.2}, "copper_by_the_same_methods": {"of": "the mean of six asymmetric high-angle grain boundaries", "specific_resistance_fOhm_m2": {"r²SCAN": 0.185, "PBEsol": 0.184, "LAK": 0.19}, "this_one's_over_that": {"r²SCAN": 26, "PBEsol": 23, "LAK": 33}}, "the_fault": {"about": "In r²SCAN, against the perfect crystal with as many atoms, so that the excess volume and the changes in pairs include the change of composition. An atom is disturbed if its dozen or so nearest neighbours lie, as a root mean square, over 0.26 Å from their places on either side, where one of the wrong element counts as missing.", "repeat's_area_A2": 15.5, "excess_volume_A3_per_A2": 0.24, "disturbed_atoms_per_nm2": 38.7, "thickness_of_their_layer_A": 4.7, "change_in_pairs_within_2.79_A_per_nm2": {"Al–Al": 6.4, "Al–Ir": -38.7, "Ir–Ir": 0.0}, "shortest_distances_A": {"Al–Al": {"here": 2.74, "in_the_bulk": 2.99}, "Al–Ir": {"here": 2.46, "in_the_bulk": 2.59}, "Ir–Ir": {"here": 2.8, "in_the_bulk": 2.99}}, "roomiest_hole's_distance_to_its_atoms_A": {"here": 1.77, "in_the_bulk": 1.67}}, "structure": {"repeat_in_the_plane_A": [[4.2336, 0.0, 0.0], [2.1168, 3.6664, 0.0]], "lower_crystal": {"fills_the_heights_below_A": -0.432, "vectors_A": [[-2.1168, -3.6664, 0.0], [2.1168, -3.6664, 0.0], [0.0, -2.4443, 1.7284]], "atoms_A": [["Ir", 0.0, 0.0, 0.0], ["Al", 0.0, 0.0, 2.593]]}, "atoms_between_A": [["Ir", 0.0, 0.0, 0.0], ["Al", 4.234, 2.444, 0.864], ["Ir", 2.117, 1.222, 1.719], ["Al", 0.0, 0.0, 2.597], ["Ir", 4.234, 2.444, 3.43], ["Al", 2.117, 1.222, 4.34], ["Ir", 0.0, 0.0, 5.145], ["Al", 4.234, 2.444, 6.047], ["Ir", 2.117, 1.222, 6.851], ["Al", 0.0, 0.0, 7.826], ["Ir", 4.233, 2.445, 8.505], ["Ir", 2.121, 1.222, 9.883], ["Al", 0.004, 0.0, 10.562], ["Ir", 4.237, 2.445, 11.536], ["Al", 2.12, 1.223, 12.34], ["Ir", 0.003, 0.001, 13.243], ["Al", 4.237, 2.445, 14.047], ["Ir", 2.12, 1.223, 14.958], ["Al", 0.003, 0.0, 15.791], ["Ir", 4.237, 2.445, 16.668], ["Al", 2.12, 1.222, 17.524], ["Ir", 0.003, 0.0, 18.387]], "upper_crystal": {"fills_the_heights_above_A": 18.82, "vectors_A": [[-2.1168, -3.6664, 0.0], [2.1168, -3.6664, 0.0], [0.0, -2.4443, 1.7284]], "atoms_A": [["Ir", 0.003, 0.0, 18.387], ["Al", 0.003, 0.0, 20.98]]}}, "notes_on_the_results": {"doubts": ["In r²SCAN, PBEsol, LAK and PBEsol+SOC: a crystal's potential in the slab strays from its bulk's by over 0.15 eV somewhere, so the slab may be too short."]}, "run_times": ["r²SCAN relaxation of the bulk, in our DFT code (2 atoms): 7 s on 16 vCPUs (AMD EPYC).", "r²SCAN relaxation of the faulted cell, in our DFT code (42 atoms): 11 s on one H100.", "r²SCAN single points of the grains' perfect crystals, in our DFT code (2 atoms): 10 s on one H100.", "r²SCAN single point of the bicrystal, in our DFT code (42 atoms): 34 s on one H200.", "r²SCAN single points of the grains' perfect crystals, in our DFT code (2 atoms): 17 s on one H200.", "PBEsol relaxation of the bulk, in our DFT code (2 atoms): 7 s on one H200.", "PBEsol single point of the bicrystal, in our DFT code (42 atoms): 19 s on one H200.", "PBEsol single points of the grains' perfect crystals, in our DFT code (2 atoms): 14 s on one H200.", "RPBE relaxation of the bulk, in our DFT code (2 atoms): 13 s on one H200.", "RPBE single point of the bicrystal, in our DFT code (42 atoms): 22 s on one H200.", "RPBE single points of the grains' perfect crystals, in our DFT code (2 atoms): 22 s on one H200.", "r²SCAN relaxation of the bulk, in our DFT code (1 atoms): 7 s on one H100.", "r²SCAN single point of elemental Al, in our DFT code (1 atoms): 7 s on one H200.", "PBEsol relaxation of the bulk, in our DFT code (1 atoms): 5 s on 16 vCPUs (AMD EPYC).", "PBEsol single point of elemental Al, in our DFT code (1 atoms): 6 s on 16 vCPUs (AMD EPYC).", "RPBE relaxation of the bulk, in our DFT code (1 atoms): 6 s on 16 vCPUs (AMD EPYC).", "RPBE single point of elemental Al, in our DFT code (1 atoms): 6 s on 16 vCPUs (AMD EPYC).", "r²SCAN transmission in our DFT code (56 atoms): 27,624 s on 32 vCPUs (Intel Xeon).", "PBEsol transmission in our DFT code (56 atoms): 4,754 s on 32 vCPUs (AMD EPYC).", "LAK transmission in our DFT code (56 atoms): 20,989 s on 32 vCPUs (AMD EPYC).", "PBEsol+SOC transmission in our DFT code (56 atoms): 879 s on one H100."]}